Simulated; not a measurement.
{"formula": "PbTe", "space_group": "Fm-3m", "property": "relaxed structure and ground state", "method": {"name": "optB86b-vdW", "program": "VASP 6.6.1", "in_general": "The crystal is relaxed with density functional theory in VASP, a plane-wave PAW code, using optB86b-vdW, a nonlocal van der Waals functional, with spin. DFT starts from a learned potential's guess (PET-MAD or PET-OMat) where that lies near the starting structure, and from the starting structure too where the guess goes far. A few collinear magnetic orders are tried wherever a moment survives, and the relaxation keeps the starting symmetry unless such an order lowers it. All this is at 0 K, for perfectly ordered crystals, without zero-point energy, spin–orbit coupling or a Hubbard U. VASP gives the energies, forces and stresses, and our own optimiser moves the atoms and the cell, with the stress corrected for the finite cutoff.", "caveats": ["Spin–orbit coupling, which is left out, may narrow or close this gap. In our tests on 186 insulators with lead, pooled over methods from PBE and r²SCAN to hybrids and G₀W₀, it took 0.3 eV off the gap in the median, and up to 1.4."]}, "structure": {"cell": {"a": 6.505}, "sites": [["Pb", "4a", 0, 0, 0], ["Te", "4b", 0.5, 0.5, 0.5]], "relaxed_in": "optB86b-vdW", "starting_structure": "a measured one from the Crystallography Open Database", "before_relaxation": {"space_group": "Fm-3m", "cell": {"a": 6.454}, "sites": [["Pb", "4a", 0, 0, 0], ["Te", "4b", 0.5, 0.5, 0.5]]}}, "values": {"volume_Å3_per_atom": 34.41, "density_g_per_cm3": 8.08, "formation_energy_eV_per_atom": -0.387, "band_gap_eV": 0.77, "least_direct_gap_eV": 0.77, "magnetic_order": "none"}, "measured": ["Measured at 298 K: a = 6.454 Å (Noda et al., Acta Crystallographica C, 1987; COD 9011358). The relaxed volume is 2.4% larger."], "notes_on_the_results": {"notes": ["Relaxed PbTe: space group Fm-3m, 2 atoms in the primitive cell, 34.41 Å³ per atom, 8.08 g/cm³", "Neighbours: Pb has 6 Te at 3.25 Å [PbTe₆ octahedron]. Te has 6 Pb at 3.25 Å.", "Formation energy: −0.387 eV per atom, from fcc Pb (space group Fm-3m) and trigonal Te (space group P3_121).", "Magnetism: no moments survive from a start with parallel spins.", "Band gap (optB86b-vdW): 0.77 eV, direct, at L. Spin–orbit coupling, which is left out, may narrow or close this gap. In our tests on 186 insulators with lead, pooled over methods from PBE and r²SCAN to hybrids and G₀W₀, it took 0.3 eV off the gap in the median, and up to 1.4."]}, "run_times": {"this_calculation": ["VASP, optB86b-vdW single point, 2 runs (2 atoms): 15 s (7×7×7 k-mesh) and 16 s (4×4×4 k-mesh, spin-polarised, light settings) on 16 vCPUs (AMD EPYC).", "The learned potential PET-OMat, finite-difference Hessian to precondition DFT's relaxation (2 atoms): 7 s on 4 vCPUs (AMD EPYC).", "VASP, optB86b-vdW relaxation (2 atoms, 5×5×5 k-mesh, 3 steps): 29 s on 16 vCPUs (AMD EPYC).", "VASP, optB86b-vdW single point with band energies (2 atoms, 5×5×5 k-mesh, bands at 61 k-points): 27 s on 16 vCPUs (AMD EPYC).", "Together these used 24 vCPU-minutes."]}}